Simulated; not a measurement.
{"property": "capture of carriers at a defect's level", "host": "α-quartz SiO₂", "formula": "SiO2", "space_group": "P3_221", "defect": "Al on a site of Si next to Sn on a site of Si", "symbol": "Al_Si–Sn_Si", "level": "(-1/-2)", "series": ["Capture at the levels of Al_Si–Sn_Si in α-quartz SiO₂", "Capture at the (-1/-2) level of Al_Si in α-quartz SiO₂, alone and with a neighbouring defect", "Capture at the (-1/-2) level of Sn_Si in α-quartz SiO₂, alone and with a neighbouring defect"], "method": "Every value is calculated by DFT, and not measured, in our plane-wave PAW DFT code. Each is under its method's name: the screened hybrid HSE06; DD-r²SCAN, which is r²SCAN with a share of 1/ε∞ = 0.417 of unscreened exact exchange; the middle-range hybrid HISS; or plain r²SCAN, whose gap is too narrow. The cell has 144 sites, on r²SCAN's lattice, with one mean-value k-point and smooth cutoffs centred on 510 eV (HSE06 and HISS) and 540 eV (DD-r²SCAN and r²SCAN). Each charge's start came from a search of many sites, shapes and spins in r²SCAN and HSE06, on an earlier build. HSE06 relaxed those starts. To find two states that a downhill path joins, one charge's structure is then given the other charge and relaxed. Each method relaxed both states at those spins, and followed each along the line through the minima, with closed shells kept unpolarised. Lower electronic states were searched for at both minima's structures, and not at the other points. The points take a looser SCF tolerance than the default, which moved a test's energy by under 0.2 meV. Where the carrier leaves its orbital on the defect, the difference of the two curves is extended as a straight line. Levels have Kumagai and Oba's correction (Phys. Rev. B 89, 195205), and count from that method's own band edges. The ions beyond the cell are added, as a second vibration that a point charge displaces, to the relaxation energies, Huang–Rhys factors, light, barriers and cross-sections. Cross-sections follow Alkauskas, Yan and Van de Walle (Phys. Rev. B 90, 075202), on each method's anharmonic curves. All take HSE06's electron–phonon coupling with the bands within 26 meV of the edge, uncorrected for the cell's charge, and a point charge's Sommerfeld factor at HSE06's harmonic mean mass. That analysis is by our own code. There is no spin–orbit coupling, dispersion term, vibrational entropy or narrowing of the gap by vibrations.", "lab_check": {"result": "This kind missed most of the marks that were set before it was compared with measurements. Only its levels passed. The figures are HSE06's, mostly for Si, Ge and GaN, and no gate oxide or silicon nitride was checked.", "levels": "Passed in HSE06 and DD-r²SCAN, and missed in the other two. 55 of 57 were found, and missed by 0.13 eV on average (10% of the gap), and by up to 0.67. DD-r²SCAN's missed by 0.13, HISS's by 0.18 and r²SCAN's by 0.28. Differences within a host missed by 0.14 eV, which is 90% of their mean size, though those over 0.2 eV had the right sign in 93% of pairs. The only three in oxides (Ga₂O₃ and ZnO) were all about 0.4 eV too shallow (34 to 71% of their depth). HSE06's gaps of GaN and AlN are 8% too narrow, and the other hybrids' 5 to 16% too wide. Oxides' gaps may be further off.", "relaxation_energies": "Missed. 20 were too large by 0.17 eV on average (53% of the measured mean), as an offset and not a factor, and the other hybrids' were larger still. In GaN about 0.07 eV of that comes from how the measured ones are defined. Changes within a host were good to 28%, and those over 0.1 eV had the right sign in 96% of pairs. Ten phonon energies were 37% too low, largely as they leave out the ions beyond the cell.", "light": "Missed. All 16 energies were too low, by 0.45 eV on average (17%; DD-r²SCAN's missed by 12% and HISS's by 11%) and by up to 1.3 in ZnO, though changes over 0.2 eV within a host all had the right sign. Ten widths in GaN were within 11% on average, but their order was unreliable.", "cross_sections": "Missed badly. 30 of 44 got a value. The 16 that release under three times their relaxation energy were off by a median factor of 10, and by up to 10⁵. The other 14 were off by a median factor of about 6,000, and by up to 10¹⁰ or more, nearly all too low, as were all 7 at attractive centres.", "barriers": "Missed. The cross-sections' own had a value for only 11, which missed by 0.02 eV on average, or as much as their size. Of the 16 classical barriers on the curves, 8 were under 0.1 eV, and the rest were 0.12 to 2.3 eV. So a high barrier or a small cross-section here doesn't show that the real capture is slow."}, "known_error": "A random sample, of 69 levels of 25 defects, was repeated in HSE06 in a cell about twice as large, at one k-point. In gaps over 2 eV the levels moved by 0.3% of the gap on average, the relaxation energies by 1.5% of their mean and the barriers by 5% of theirs. In narrower gaps those were 1.3%, 7% and 27%, the last mostly in a few cases. Cross-sections typically moved under twofold, but at worst by over 10⁵ (in Ge). By the later, fuller set of those repeats, about one in nine distances between the minima, and one in seven Huang–Rhys factors, moved by 10% or more. Searching 26 crossings in all coordinates changed their barriers by about 20% of their mean, and lowered 5 by over 0.1 eV. In a small cell, VASP's HSE06 repeated 172 sums of the two relaxation energies to 0.3% of their mean in the wider gaps, and to 0.5% in the narrower. In one more it ended in another electronic state, and was 55% higher. A barrier that rests on an extended curve is rough. Searching 61 defects again, with three times the random moves, found a lower state at 7 of their 183 stable charges (4%).", "definitions": "Q is the mass-weighted distance along the straight line from the higher charge's minimum (x = 0) to the lower's (x = 1). A charge's relaxation energy is its energy at the other's structure above its own minimum. Its phonon energy is from the cell's curvature along Q about that minimum, and its Huang–Rhys factor counts the phonons in its relaxation. A barrier on the curves is the least classical energy at which the two states meet, with the carrier at its band's edge. Tunnelling or a crossing off the line can make a real activation energy far lower, and a repulsive centre's field adds to it. Marcus's is (released − λ)²/4λ, for the mean relaxation energy λ, where the two are within twofold. A capture is inverted if it releases more than the final charge's relaxation energy. Light's energies are vertical ones, between the level and that band's edge. They're given where they lie in the gap and both charges keep the carrier on the defect, and don't show that it glows. A width is at half height, for a Gaussian. It takes one vibration along the line for all those in the cell, and so is narrower than they would give wherever soft and stiff ones both take part. A cross-section is for direct capture by many phonons alone, into one final structure, and is the coefficient over √(3kT/m), with the density-of-states mass. It leaves out capture through excited or hydrogen-like states, other vibrations, Auger capture and light, so a real one can be far larger. The carrier is taken to be in its band, though many oxides trap holes by themselves. A host's atom between the sites, with an empty site beside it, has sometimes just swung aside by about 1 Å, with its bonds whole. A small v is a vacancy.", "notes_with_values_in_HSE06_unless_they_name_another_method": ["Some of these results are doubtful; see the notes after them."], "band_gap_eV": {"HSE06": 7.82, "DD-r²SCAN": 10.58, "HISS": 8.97, "r²SCAN": 6.61}, "level_above_valence_band_eV": {"HSE06": 7.31, "DD-r²SCAN": 9.16, "HISS": 8.23, "r²SCAN": 6.28}, "distance_between_the_minima_u½Å": {"HSE06": 5.58, "DD-r²SCAN": 5.8, "HISS": 5.77, "r²SCAN": 5.58}, "longest_move_of_an_atom_Å": {"HSE06": 0.47, "DD-r²SCAN": 0.53, "HISS": 0.51, "r²SCAN": 0.45}, "part_of_each_relaxation_energy_from_ions_beyond_the_cell_eV": 0.33, "states": [{"charge": -1, "net_spin_μB": 0, "structure_in_HSE06": "One Al lies on a 4-fold site of Si, with 4 O at 1.72 to 1.74 Å. One Sn lies on a 4-fold site of Si, with 4 O at 1.87 to 1.93 Å. Those two atoms are 3.18 Å apart.", "relaxation_energy_eV": {"HSE06": 1.99, "DD-r²SCAN": 2.21, "HISS": 2.18, "r²SCAN": 1.92}, "phonon_energy_meV": {"HSE06": 20, "DD-r²SCAN": 21, "HISS": 21, "r²SCAN": 20}, "Huang_Rhys_factor": {"HSE06": 85.0, "DD-r²SCAN": 92.0, "HISS": 92.0, "r²SCAN": 82.0}}, {"charge": -2, "net_spin_μB": 1, "structure_in_HSE06": "One Al lies 0.34 Å from a 4-fold site of Si, with 4 O at 1.72 to 1.75 Å. One Sn lies 0.43 Å from a 4-fold site of Si, with 4 O at 1.96 to 2.07 Å. Those two atoms are 3.04 Å apart.", "relaxation_energy_eV": {"HSE06": 1.45, "DD-r²SCAN": 1.81, "HISS": 1.69, "r²SCAN": 1.34}, "phonon_energy_meV": {"HSE06": 26, "DD-r²SCAN": 28, "HISS": 27, "r²SCAN": 25}, "Huang_Rhys_factor": {"HSE06": 46.0, "DD-r²SCAN": 56.0, "HISS": 53.0, "r²SCAN": 42.0}}], "electron_capture": {"reaction": "Al_Si–Sn_Si(-1) + e⁻ → Al_Si–Sn_Si(-2)", "centre": "repulsive", "energy_released_eV": {"HSE06": 0.51, "DD-r²SCAN": 1.42, "HISS": 0.75, "r²SCAN": 0.32}, "barrier_rests_on_an_extended_curve_in": "HSE06 and r²SCAN", "barrier_on_the_curves_eV": {"DD-r²SCAN": 0.06}, "Marcus's_barrier_eV": {"HSE06": 0.21, "DD-r²SCAN": 0.04, "HISS": 0.18, "r²SCAN": 0.26}, "absorbed_light_that_frees_the_carrier_eV": {"HSE06": 2.51, "DD-r²SCAN": 3.63, "HISS": 2.93, "r²SCAN": 2.24}, "doubts_on_the_cross_section": "A point charge overstates the repulsion of so heavy or weakly screened a carrier.", "direct_multiphonon_cross_section_at_300_K_cm²": {"HSE06": 1.9e-22, "DD-r²SCAN": 3.8e-18, "HISS": 8e-22, "r²SCAN": 2e-23}, "its_range_among_the_hybrids_in_decades": 4.3, "in_HSE06": {"coupling_eV_per_u½Å": 0.092, "coupling_taken_at": "Al_Si–Sn_Si(-2)", "Sommerfeld_factor_at_300_K": 3.5e-05, "coefficient_at_300_K_cm³_per_s": 3.2e-15, "cross_section_cm²": {"150 K": "under 1e-24", "450 K": 1.3e-20}, "its_activation_energy_near_300_K_eV": 0.31}}, "hole_capture": {"reaction": "Al_Si–Sn_Si(-2) + h⁺ → Al_Si–Sn_Si(-1)", "centre": "attractive", "energy_released_eV": {"HSE06": 7.31, "DD-r²SCAN": 9.16, "HISS": 8.23, "r²SCAN": 6.28}, "barrier_on_the_curves_eV": {"HSE06": "over 2.5", "DD-r²SCAN": "over 2.5", "HISS": "over 2.5", "r²SCAN": "over 2.5"}, "Marcus's_barrier_eV": {"HSE06": "over 2.5", "DD-r²SCAN": "over 2.5", "HISS": "over 2.5", "r²SCAN": "over 2.5"}, "emitted_light_eV": {"HSE06": 5.31, "DD-r²SCAN": 6.95, "HISS": 6.04, "r²SCAN": 4.37}, "its_width_at_0_K_eV": {"HSE06": 0.64, "DD-r²SCAN": 0.67, "HISS": 0.66, "r²SCAN": 0.63}, "doubts_on_the_cross_section": "In HSE06 the capture releases over three times its relaxation energy, where one vibration gives far too little, and other routes usually take over. An attractive centre often captures much faster through its hydrogen-like states.", "direct_multiphonon_cross_section_at_300_K_cm²": {"HSE06": "under 1e-24", "DD-r²SCAN": "under 1e-24", "HISS": "under 1e-24", "r²SCAN": "under 1e-24"}, "in_HSE06": {"coupling_eV_per_u½Å": 0.01, "coupling_taken_at": "Al_Si–Sn_Si(-2)", "Sommerfeld_factor_at_300_K": 130.0}}, "agreement_between_methods": {"the_level_lies": {"in the gap's upper half": "HSE06, DD-r²SCAN, HISS and r²SCAN"}, "the_lower_barrier_on_the_curves_is": {"the electron's": "HSE06, DD-r²SCAN, HISS and r²SCAN"}, "the_electron's_capture_is": {"not inverted": "HSE06, DD-r²SCAN, HISS and r²SCAN"}, "the_hole's_capture_is": {"inverted": "HSE06, DD-r²SCAN, HISS and r²SCAN"}, "range_of_λ_among_the_hybrids_as_percent_of_its_mean": 15}, "atoms_in_HSE06": {"orbital_that_takes_the_carrier": "By Löwdin's projections at x = 0.5 and one k-point, which can make like atoms differ, it has 47% on Sn1 (mostly s), 13% on O4 (mostly p), 11% on O6 (mostly p) and 7% on O5 (mostly p), and 2% on the half of the atoms that is furthest from the defect.", "bonds_and_near_distances_that_change_most_Å_from_-1_to_-2": ["O6–Sn1 1.922 → 2.071", "O7–Sn1 1.928 → 2.029", "O5–Sn1 1.918 → 2.015", "O4–Sn1 1.866 → 1.962", "Si2–O5 1.595 → 1.569", "Si1–O7 1.598 → 1.572"], "columns": "atom | place at x = 0, in Å from the defect's middle | move to x = 1, in Å | moments at x = 0 and 1, in μB | Bader charges likewise", "nearest_atoms": ["Al1 | -0.44 1.22 0.93 | 0.03 0.09 -0.09 | 0.00 0.02 | 2.58 2.58", "Sn1 | 0.44 -1.22 -0.93 | -0.13 -0.02 0.26 | 0.00 0.44 | 2.58 1.99", "O1 | -1.02 2.72 0.32 | -0.09 0.12 0.10 | 0.00 0.01 | -1.68 -1.68", "O2 | -1.34 0.62 2.27 | 0.04 -0.04 -0.11 | 0.00 0.01 | -1.68 -1.68", "O3 | 1.22 1.22 1.40 | 0.00 0.13 0.02 | 0.00 0.00 | -1.68 -1.68", "O4 | -0.72 0.15 -0.41 | 0.15 0.36 -0.26 | 0.00 0.17 | -1.41 -1.45", "O5 | -0.59 -2.70 -1.56 | -0.16 0.13 -0.17 | 0.00 0.08 | -1.51 -1.55", "O6 | 1.64 -1.89 0.42 | 0.42 0.06 -0.14 | 0.00 0.15 | -1.50 -1.52", "O7 | 1.63 -0.72 -2.37 | -0.14 -0.05 0.11 | 0.00 0.01 | -1.50 -1.55", "Si1 | 2.11 0.72 -2.85 | -0.08 -0.12 0.06 | 0.00 0.00 | 3.34 3.33", "Si2 | -0.46 -3.71 -2.79 | -0.02 0.05 -0.04 | 0.00 0.01 | 3.34 3.33"]}, "curves_in_HSE06": {"columns": "x | Q in u½Å | the cell's energy in eV above its own minimum, of Al_Si–Sn_Si(-1) | of Al_Si–Sn_Si(-2). Brackets mark a point that the curve leaves out, as one charge's electrons are changing their state there or before it, and a dash one that wasn't obtained.", "points": ["-1.14 | -6.34 | 2.621 | (3.366)", "-0.87 | -4.87 | 1.433 | (2.381)", "-0.61 | -3.38 | 0.636 | (1.742)", "-0.31 | -1.70 | 0.148 | (1.346)", "0.00 | 0.00 | 0.000 | (1.117)", "0.25 | 1.39 | 0.093 | (0.873)", "0.50 | 2.79 | 0.382 | 0.499", "0.75 | 4.18 | 0.894 | 0.146", "1.00 | 5.58 | 1.663 | 0.000", "1.25 | 6.99 | 2.717 | 0.172", "1.47 | 8.20 | 3.832 | 0.603", "1.72 | 9.57 | 5.285 | 1.388", "1.98 | 11.07 | 7.078 | 2.572"]}, "host_crystal": {"primitive_cell_Å": ["4.9192 0.0000 0.0000", "-2.4596 4.2602 0.0000", "0.0000 0.0000 5.4160"], "supercell_matrix": [[-2, 1, 0], [-2, -3, 0], [2, 1, 2]], "nearest_image_Å": 13, "means_over_directions_in_r²SCAN": {"optical_permittivity": 2.4, "static_permittivity": 4.5, "mean_longitudinal_optical_phonon_meV": 124}, "masses_of_one_band_and_valley_in_HSE06": {"electron": {"density_of_states": 0.49, "harmonic_mean": 0.49}, "hole": {"density_of_states": 4.2, "harmonic_mean": 3.0}}}, "notes_on_the_results": {"notes_with_values_in_HSE06_unless_they_name_another_method": ["The search for starts, in HSE06 or r²SCAN, met a state well under its own lowest Al_Si–Sn_Si(-2), at this charge or another, in which the host had rearranged further or another defect had formed. That state wasn't taken as a start.", "In the search for starts this pair at -1 and -2 lay above its separated parts at every Fermi level, so there it isn't bound, and would last only while they can't move.", "In HSE06 the relaxation energy of Al_Si–Sn_Si(-2) is from a calculated point that the curves leave out, where the carrier has partly spread. The extended curve passes above it, at 2.04 eV, since the spreading lowers that point and the extension can overshoot, so the electron's barrier is rough.", "In HSE06 and r²SCAN the curves leave out one or more points at or between the minima, from where the energy or slope breaks from their trend, so barriers beyond that are less sure.", "In r²SCAN the relaxation energy of Al_Si–Sn_Si(-2) is from a calculated point that the curves leave out, where the carrier has partly spread. The extended curve passes above it, at 1.93 eV, since the spreading lowers that point and the extension can overshoot, so the electron's barrier is rough.", "A level that involves a strongly relaxed state can depend on the cell. "]}, "run_times": ["HSE06 relaxation and search for lower electronic states in our DFT code, 3 runs (144 atoms): 24 to 25 s each on one H100.", "HSE06 in our DFT code: both charges' relaxations, the points of both curves, and the searches for lower electronic states (144 atoms): 128 s on one H100.", "HSE06 relaxation of the perfect supercell, and band edges in the primitive cell, in our DFT code (144 atoms): 15 s on one H200.", "HSE06 electron–phonon couplings with the band edges in our DFT code (144 atoms): 111 s on one H100.", "DD-r²SCAN in our DFT code: both charges' relaxations, the points of both curves, and the searches for lower electronic states (144 atoms): 226 s on one H100.", "DD-r²SCAN relaxation of the perfect supercell, and band edges in the primitive cell, in our DFT code (144 atoms): 14 s on one H200.", "HISS in our DFT code: both charges' relaxations, the points of both curves, and the searches for lower electronic states (144 atoms): 204 s on one H100.", "HISS relaxation of the perfect supercell, and band edges in the primitive cell, in our DFT code (144 atoms): 24 s on one H200.", "r²SCAN in our DFT code: both charges' relaxations, the points of both curves, and the searches for lower electronic states (144 atoms): 529 s on 32 vCPUs (AMD EPYC 9755).", "r²SCAN relaxation of the perfect supercell, and band edges in the primitive cell, in our DFT code (144 atoms): 10 s on 32 vCPUs (AMD EPYC)."]}